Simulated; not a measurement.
{"formula": "K2GeF6", "space_group": "P6_3mc", "property": "spontaneous polarisation and its reversal", "method": {"name": "r²SCAN, by the Berry phase along a path from a relaxed non-polar structure, at 0 K", "program": "The DFT code, with our own scripts for that structure, the path, the branch and the barrier", "known_error": "No measurement tests this route's polarisation, but those of 22 ferroelectric phases were typically 28% from the measured ones in our tests."}, "notes": ["The polarisation by this route is the change from the reference, a non-polar structure halfway to the reversed crystal, on the one branch that the Berry phase follows over 6 points of a path from there to the crystal, which are interpolated and not relaxed. It is the charge that this route carries, and one that moves other atoms, or turns whole molecules, can give another size or the opposite sign.", "The reference was relaxed with its symmetry held, and is given with its own axes, origin and order of sites.", "The shifts of the crystal's sites run from the reference to the crystal, and are measured from the mean of the F atoms.", "The reference is the top of the path. Another route could be easier.", "The ideal field comes from the path's steepest slope of the energy against the polarisation, with the whole crystal turning over at once. Real crystals switch at far lower fields, by moving the walls between domains, if they don't break down first.", "Of four far references that were found, DFT was given only the two that a learned potential, PET-OMat, chose after relaxing each itself. No value here is the potential's.", "References were sought only in the crystal's primitive cell. An antipolar order that needs a larger cell wasn't tried, and could lie far lower, even below the crystal.", "Beside a near reference, a far one is taken for the top of the polar well only where a firm path with a low barrier leads to it.", "The remaining notes are on the crystal's structure and ground state.", "The gap of a halide in r²SCAN is typically 25 to 35% too narrow, by our tests."], "caution": "Some of these results are doubtful; see the notes after them.", "values": {"spontaneous_polarisation_μC_per_cm2": null, "switching_barrier_upper_bound_meV_per_atom": 534, "polar_well_depth_upper_bound_meV_per_atom": 37.9, "ideal_switching_field_upper_bound_MV_per_cm": 170, "polarisation_by_this_route_μC_per_cm2": 60.3, "its_components_along_the_axes_μC_per_cm2": {"c": 60.3}, "quanta_between_branches_μC_per_cm2": {"c": 57.0}, "shifts_along_the_polarisation_Å": {"K1": 0.29, "K2": 0.05, "Ge": 1.13, "F1": 0.13, "F2": -0.13}, "reference_band_gap_eV": 2.27, "reference_energy_above_the_crystal_meV_per_atom": 534, "reference_structure": {"space_group": "P6_3/mmc", "cell": {"a": 5.955, "c": 7.657}, "sites": [["K", "2a", 0, 0, 0], ["K", "2c", "1/3", "2/3", 0.25], ["Ge", "2d", "1/3", "2/3", 0.75], ["F", "6g", 0.5, 0, 0], ["F", "6h", 0.8318, 0.6636, 0.25]]}}, "structure": {"cell": {"a": 5.696, "c": 9.26}, "sites": [["K", "2a", 0, 0, 0], ["K", "2b", "1/3", "2/3", 0.2237], ["Ge", "2b", "1/3", "2/3", 0.8402], ["F", "6c", 0.1811, 0.8189, 0.7327], ["F", "6c", 0.4817, 0.5183, 0.9546]], "relaxed_in": "r²SCAN", "starting_structure": "a calculated one from the Materials Project"}, "ground_state": {"method": "r²SCAN", "program": "dft", "energy_above_hull_meV_per_atom": 0, "magnetic_order": "none"}, "notes_on_the_results": {"notes": ["The polarisation is given as this route's and not as the crystal's, since a path with a barrier of over 300 meV per atom doesn't show that a field could reverse the crystal.", "The path has a gap at every point that was calculated.", "The search went on to far references, which take a large shear, or a shift of over 1.2 Å for some atom or 0.56 Å as a root mean square. Their paths' values are printed only for comparison, since a real crystal may well not switch by so long a route.", "A far one, in space group P-31c, lies 37.9 meV per atom above the crystal, which is lower than any near one, and so sets the depth of the polar well. Its unrelaxed path's barrier is 37.9 meV per atom, and it carries 25.2 μC/cm².", "A far one, in space group C2/c, lies 27.4 meV per atom above the crystal. Its unrelaxed path's barrier is 657 meV per atom, and it carries 3.3 μC/cm²."]}, "run_times": {"this_property": ["r²SCAN relaxation, 4 runs (18 atoms, 48 k-points): from 8 s (2 steps) to 19 s (8 steps) on 4 vCPUs, summing to 55 s.", "r²SCAN relaxation, 2 runs (18 atoms): 5 s (45 k-points, 2 steps) and 16 s (48 k-points, 14 steps) on 16 vCPUs (AMD EPYC).", "r²SCAN single point, 2 runs (18 atoms): 13 s (180 k-points) and 14 s (245 k-points) on 4 vCPUs.", "r²SCAN single point (18 atoms, 147 k-points): 8 s on 16 vCPUs (AMD EPYC).", "r²SCAN single point with band energies, 3 runs (18 atoms): from 7 s (48 k-points, bands at 52 k-points) to 9 s (45 k-points, bands at 89 k-points) on 16 vCPUs (AMD EPYC), summing to 24 s.", "r²SCAN single point with band energies, 4 runs (18 atoms): from 7 s (48 k-points, bands at 3 k-points) to 12 s (48 k-points, bands at 15 k-points) on 4 vCPUs (AMD EPYC), summing to 41 s.", "r²SCAN single point with Berry-phase polarisation, 27 runs (18 atoms): from 11 s to 31 s (both of those: 75 k-points) on 4 vCPUs, summing to 8.0 min.", "The learned potential PET-OMat, screening of polarisation-switching paths (18 atoms, 4 paths): 27 s on 4 vCPUs (Intel Xeon).", "Together these used 56 vCPU-minutes."]}}